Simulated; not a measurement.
{"formula": "Nb3Al", "space_group": "Pm-3n", "property": "core-level shift in X-ray photoemission", "of": {"line": "Nb 3d", "reference": "niobium, in space group 229"}, "method": {"name": "r²SCAN without spin–orbit coupling, with a core electron lifted to the Fermi level on one atom in a supercell of 32 atoms, and the valence electrons relaxed (ΔSCF). Our own script subtracts the reference crystal's result", "program": "VASP 6.6.1", "known_error": "In our tests on 43 lines of metals it missed the measured shifts by 0.3 eV on average, and Pd's and Pt's in intermetallics were about 0.6 too high."}, "notes": ["A positive shift is a higher binding energy than the reference's. The initial-state part is from the level's depth in the ground state, and the screening part is positive where the hole is screened less well than in the reference. Satellites, vibrations and surfaces are left out.", "The level's depth is from the crystal's own cell, and the screening part from two runs of the supercell with the same settings, with the hole and without. There the hole's atom is a species of its own, and the others may have softer PAW files.", "The reference was calculated at its measured structure."], "structure": {"cell": {"a": 5.184}, "sites": [["Nb", "6c", 0.25, 0, 0.5], ["Al", "2a", 0, 0, 0]], "relaxed_in": "r²SCAN", "starting_structure": "a calculated one from the Materials Project"}, "values": {"binding_energy_from_the_fermi_level_eV": 202.46, "binding_energy_shift_eV": 0.16, "initial_state_part_eV": 0.22, "screening_part_eV": -0.06, "counted_from": "the Fermi level", "reference_counted_from": "the Fermi level"}, "ground_state": {"method": "r²SCAN", "program": "our DFT code", "energy_above_hull_meV_per_atom": 37, "magnetic_order": "none"}, "run_times": {"this_property": ["VASP, r²SCAN ground state with its core levels, 2 runs: 19 s (1 atom, 23×23×23 k-mesh) and 38 s (8 atoms, 686 k-points) on 16 vCPUs (AMD EPYC).", "VASP, r²SCAN ΔSCF core-level binding energy from a ground state and a core-hole run, 2 runs (4×4×4 k-mesh): 7.2 min (27 atoms) and 13 min (32 atoms) on 16 vCPUs (AMD EPYC).", "Together these used 5.7 vCPU-hours.", "Its runs, timed or not, include those on its reference."]}}